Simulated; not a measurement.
{"formula": "LiBiF4", "space_group": "I4_1/a", "property": "effective masses", "method": {"name": "r²SCAN without spin–orbit coupling or phonons, as the bare bands' conductivity masses, averaged over each edge's carriers at 300 K", "program": "The DFT code and BoltzTraP2 26.3.1"}, "notes": ["A carrier's mass is the harmonic mean over directions.", "The distance to the next band is the least at one k-point, among the states within 0.1 eV of the edge.", "Spin–orbit coupling on its heavy atoms can change the masses markedly.", "Coordinates of k are in the reciprocal axes of the conventional cell.", "The remaining notes are on the crystal's structure and ground state.", "Without spin–orbit coupling, the gap in r²SCAN of a compound of Pb, Bi or Po can be far wider than the real one, as it is in PbTe and Bi₂Te₃.", "With spin–orbit coupling a gap in r²SCAN is usually too narrow, so it needn't be nearer the real one than the gap without."], "caution": "Some of these results are doubtful; see the notes after them.", "structure": {"origin_choice": 2, "cell": {"a": 5.264, "c": 11.239}, "sites": [["Li", "4a", 0, 0.25, 0.125], ["Bi", "4b", 0, 0.25, 0.625], ["F", "16f", 0.158, 0.0243, 0.795]], "relaxed_in": "r²SCAN", "starting_structure": "a measured one from the Crystallography Open Database"}, "values": {"electron_mass_mₑ": 1.7, "electron_masses_by_direction_mₑ": {"in the ab plane": 1.3, "along c": 6.2}, "electron_density_of_states_mass_mₑ": 4.9, "effective_density_of_conduction_states_at_300_K_per_cm3": 2.7e+20, "conduction_bottom_at": "near k = (0.56, 0.03, 0)", "distance_to_the_next_conduction_band_eV": 0.39, "hole_mass_mₑ": 3.9, "hole_masses_by_direction_mₑ": {"in the ab plane": 6.1, "along c": 2.2}, "hole_density_of_states_mass_mₑ": 4.9, "effective_density_of_valence_states_at_300_K_per_cm3": 2.7e+20, "valence_top_at": "Γ", "distance_to_the_next_valence_band_eV": 0.91}, "ground_state": {"method": "r²SCAN", "program": "dft", "energy_above_hull_meV_per_atom": 0, "magnetic_order": "none"}, "notes_on_the_results": {"notes": ["The remaining notes are on the crystal's structure and ground state.", "Learned potentials relaxed some other structures of this formula and put them higher, and DFT didn't calculate them, so one may still be lower."], "on_the_method": {"known_error": "We have no test on bands as narrow as its holes', whose masses depend strongly on the functional, and whose real carriers often hop as small polarons."}}, "run_times": {"this_property": ["r²SCAN single point with band energies, 2 runs (12 atoms, 75 k-points): 8 s (bands at 1 k-point) and 12 s (bands at 67 k-points) on 4 vCPUs (AMD EPYC).", "r²SCAN single point with band energies, 4 runs (12 atoms, 75 k-points): from 9 s (bands at 286 k-points) to 13 s (bands at 320 k-points) on 16 vCPUs (AMD EPYC), summing to 44 s.", "BoltzTraP2, band interpolation and Boltzmann transport (12 atoms, 4 bands, 578 irreducible k-points): 9 s on 4 vCPUs (Intel Xeon).", "Together these used 14 vCPU-minutes."]}}